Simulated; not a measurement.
{"series": "Guests put into the same voids of amorphous Ru₄₆W₂₈N₂₆, in which only the guest changes", "guest": "Cu", "host": "amorphous Ru₄₆W₂₈N₂₆", "what": "One extra Cu atom, put in turn into each cell's roomiest void and the roomiest that lies 4.5 Å or more from that, and the lowest way that was found out of the place in which it comes to rest. That can be the site of a host atom, which it has pushed away. These are single hops, often uphill or with neighbours moving too, and not a path across the film.", "method": "Plane-wave PAW DFT in our DFT code, in neutral cells at the host's own lattice, with a Gaussian smearing of 0.1 eV and no vibrational terms. r²SCAN relaxed the atoms to about 0.025 eV/Å, and ran climbing-image elastic bands to 0.06, at the one k-point (¼, ¼, ¼) and without the program's default test that a top has only one unstable direction. Its energies are single points with a search for lower electronic states, on a shifted 2×2×2 mesh, with a smooth cutoff centred on 510 eV, and are extrapolated to no smearing. PBEsol and RPBE have the same structures, scaled to the host's volume in that functional, with no relaxation or search of their own, so a very low barrier can come out negative. They start from r²SCAN's state, or for a foreign guest from V to Ni afresh, with a moment on it.", "search": "The learned potential PET-MAD-S 1.6 let the guest fall, up to six times, to any lower state that it found within 2 Å or behind a barrier under 0.3 eV. It then pulled it in up to 16 directions until it rested in a well 2 Å or more away, and relaxed up to six of those paths. r²SCAN ran up to four of the lowest. From r²SCAN's start, another learned potential then made bands to up to 32 points around the guest, and r²SCAN ran up to three of the lowest. Where r²SCAN met a lower start, both searches proposed again from there, for up to six rounds in all. r²SCAN's lowest band from the last start that moves the guest 1.8 Å or more is given, with any that ends in a well preferred. In 1 of the voids a like guest's result pointed to a much lower path or site, so its path, or its whole structure with this guest in its place, was tried too, with more rounds from any lower start. ", "definitions": "The solution energy is the cell's with the guest, less the host's and that of an atom of the guest's element. Where the host relaxed to a lower state once the guest was taken out, that state is the reference (host_settled_by_eV). The barrier is the path's top over its start, and the top over the element is the sum of those two. Any settling of the glass along the path counts in its top and end. Where the guest's resting place includes the chief moves of a still lower state, which the same cell reached once a guest was taken out in another run, that one is the reference (host_settled_in_another_run_by_eV). An element's reference is its crystal, relaxed in each functional: face-centred cubic Cu. A rate is (kT/h) exp(−barrier/kT), with that prefactor assumed, for a guest that is already at the start. It ignores the hop back, and so is no rate of diffusion. Neighbours lie within 0.45 Å of the sum of the two covalent radii. Charges and volumes are Bader's, and are null where the program warned of unstable basins at or beside the guest, and for Be, whose charges proved erratic. Moments are Hirshfeld's, and in a host that is otherwise no magnet a small one on the cell alone may be an artefact. atoms_near lists those within 3.6 Å of the guest, by their x, y and z from it in Å. band is at the one k-point, and gives each image's distance of the guest from its start in Å, and its energy in eV. Of the other bands, an unfinished one was usually stopped as too high, so its top is no saddle, and one to no well ends under 0.05 eV below its top. band's_warnings are the program's own codes. estimated_change_at_a_relaxed_volume_eV comes from the pressures and the bulk modulus, and isn't included in any value.", "lab_check": "This missed its check. It rests on three loose measurements of Cu's activation energy, with a mark of 25% on average. The last probably includes the energy of solution, and our mean top over the element is 58% under it. We found no value that we could use for amorphous Ta–N, Ta–Si–N, Ti–Si–N, W–N or a carbide. In 32 scored cases in metallic glasses the same barrier was on average 53% off, and too low in all. So these single hops' barriers and rates shouldn't be taken for those of long-range diffusion. No solution energy was checked.", "known_errors": "Sites differ, so in nitrides and carbides a case's mean solution energy has a standard error of about 0.24 eV (34% of its typical size), and its mean barrier one of 0.23 eV (18%). In other hosts those are 0.16 eV (26%) and 0.18 eV (16%). A missed path leaves a barrier too high, and a missed site leaves a solution energy too high and usually its barrier too low. A settling of the glass that no run exposed counts as binding, and leaves a solution energy too low. The later rounds of the search lowered the first round's top by over 0.1 eV in 161 of 791 voids. In 5% of hops the motion across the top is chiefly the host's, so the barrier of the guest's own step may differ. In 15 cases, a search twice as hard from another seed moved 90 solution energies by a mean of 0.24 eV (31% of their mean size): 22 down and 14 up by over 0.1 eV, and at worst by 2.0. It moved 88 barriers by a mean of 0.29 eV (22% of their mean size): 22 down and 24 up by over 0.1 eV, and at worst by 2.5. It moved those 15 cases' mean barriers by a mean of 0.16 eV (12% of their mean size). Going from the one k-point to the mesh moved 1309 barriers of voids and vacancies by a mean of 0.05 eV (5% of their mean size), and a 3×3×3 mesh then moved 16 voids' barriers by a mean of 0.02 eV (1% of their mean size). VASP's r²SCAN, on the same structures, differed from 23 barriers by a mean of 0.005 eV (0.5% of their mean size). The test of a top's order left 13 voids' barriers unchanged, 12 of them in metallic glasses. Three more, in trial cells of nitrides, gave no comparison, as the repeat found a lower start. No larger cell was tried.", "the_host": {"cells": "3 periodic cells with no surface, chosen from four or five for a low energy and no strong Bragg peak, though so small a cell can be partly ordered or demixed. Learned potentials quenched them from the melt (NEP89, under 1 GPa, at about 9 and 30 K/ps; PET-MAD-S 1.6 at about 200 K/ps), with springs to keep hot anions from pairing. The learned PET-MAD-S 1.6 annealed each briefly and kept whichever of 400 or more local disturbances, swaps of unlike atoms among them, lowered it, and r²SCAN relaxed it to about zero stress. Such a glass can still settle further, and a deposited film can be more porous, less pure or crystalline.", "atoms_in_a_cell": {"N": 28, "Ru": 50, "W": 30}, "in_r²SCAN_without_spin": {"density_g_cm3": 13.04, "one_cell's_rough_bulk_modulus_GPa": 260, "states_at_the_Fermi_level_per_eV_and_atom": 0.58, "mean_Bader_charges_e": {"N": -1.32, "Ru": -0.07, "W": 1.34}}}, "over_the_voids": {"solution_energy_eV": {"count": 6, "mean": {"r²SCAN": 0.22, "PBEsol": 0.12, "RPBE": 0.37}, "r²SCAN's_range": [-0.4], "r²SCAN's_standard_error": 0.2, "methods'_agreement_beyond_0.05_eV": {"on_each_member's_sign": {"agree": 6, "disagree": 0}, "on_each_pair's_order": {"agree": 11, "disagree": 1, "too_close_to_tell": 3}}}, "barrier_eV": {"count": 6, "mean": {"r²SCAN": 1.3, "PBEsol": 1.37, "RPBE": 1.18}, "r²SCAN's_range": [0.47, 1.95], "r²SCAN's_standard_error": 0.23, "methods'_agreement_beyond_0.05_eV": {"on_each_member's_sign": {"agree": 6, "disagree": 0}, "on_each_pair's_order": {"agree": 12, "disagree": 0, "too_close_to_tell": 3}}}, "top_over_the_element_eV": {"count": 6, "mean": {"r²SCAN": 1.53, "PBEsol": 1.49, "RPBE": 1.55}, "r²SCAN's_range": [0.6, 2.45], "r²SCAN's_standard_error": 0.31, "methods'_agreement_beyond_0.05_eV": {"on_each_member's_sign": {"agree": 6, "disagree": 0}, "on_each_pair's_order": {"agree": 13, "disagree": 0, "too_close_to_tell": 2}}}}, "voids": [{"cell": 1, "solution_energy_eV": {"r²SCAN": 0.41, "PBEsol": 0.27, "RPBE": 0.58}, "barrier_eV": {"r²SCAN": 0.47, "PBEsol": 0.41, "RPBE": 0.39}, "top_over_the_element_eV": {"r²SCAN": 0.89, "PBEsol": 0.68, "RPBE": 0.97}, "end_over_start_eV": {"r²SCAN": 0.26, "PBEsol": 0.23, "RPBE": 0.21}, "log10_of_the_hop's_rate_per_s": {"100 °C": {"r²SCAN": 6.5, "PBEsol": 7.3, "RPBE": 7.6, "spread": 1.1}, "400 °C": {"r²SCAN": 9.6, "PBEsol": 10.1, "RPBE": 10.2, "spread": 0.6}}, "in_r²SCAN": {"start's_distance_from_the_void_Å": 1.2, "at_the_start": {"neighbours": {"N": {"count": 2, "shortest_Å": 1.94, "mean_Å": 1.95}, "Ru": {"count": 3, "shortest_Å": 2.61, "mean_Å": 2.71}, "W": {"count": 5, "shortest_Å": 2.66, "mean_Å": 2.91}}, "charge_e": 0.37, "volume_Å³": 12.0, "moment_μB": 0.0, "atoms_near": "N -0.80 1.25 -1.25; N -0.16 -0.31 1.92; Ru 2.21 -0.40 -1.32; Ru 2.23 1.12 0.86; W 1.15 -1.84 1.54; W -0.09 0.14 -2.70; W -0.70 2.64 0.24; Ru -2.13 0.50 1.90; N 1.39 2.70 -0.07; N -2.99 -0.49 0.27; W -2.73 0.87 -1.18; N 0.98 -1.55 -2.60; N 0.65 -3.20 0.21; W 0.11 1.41 3.02; N -1.83 -2.80 -0.66"}, "host_atoms_displaced_over_1_Å_at_the_start": {}, "rise_in_the_cell's_pressure_on_insertion_GPa": 1.11, "estimated_change_at_a_relaxed_volume_eV": {"solution_energy": -0.02, "barrier": 0.01}, "at_the_top": {"neighbours": {"N": {"count": 2, "shortest_Å": 2.04, "mean_Å": 2.25}, "Ru": {"count": 2, "shortest_Å": 2.92, "mean_Å": 2.95}, "W": {"count": 6, "shortest_Å": 2.63, "mean_Å": 2.97}}, "charge_e": 0.37, "volume_Å³": 11.8, "moment_μB": 0.0, "atoms_near": "N -1.34 -1.54 -0.14; N 1.23 -1.98 0.79; N 1.52 -0.13 -2.00; N 0.33 1.04 2.33; N -2.36 0.75 0.84; W 0.39 1.48 -2.13; W 1.66 -0.45 2.01; W -1.58 -0.95 -2.05; N -0.19 2.67 -0.71; Ru 2.71 0.83 -0.67; Ru -0.59 -2.48 1.52; W -2.09 2.15 -0.55; N -1.08 0.74 -3.04; W 2.89 -1.69 -0.24; W -3.08 -1.11 0.77; Ru -1.57 1.78 2.45"}, "moving_most_across_the_top": "the guest", "at_the_end": {"neighbours": {"N": {"count": 3, "shortest_Å": 1.99, "mean_Å": 2.02}, "Ru": {"count": 2, "shortest_Å": 2.84, "mean_Å": 2.86}, "W": {"count": 5, "shortest_Å": 2.61, "mean_Å": 2.75}}, "charge_e": 0.41, "volume_Å³": 11.8, "moment_μB": 0.0}, "jump_Å": 2.22, "neighbours_left_behind": 7, "other_atoms_that_moved_over_1_Å": [], "band": [[0.0, 0.0], [0.1, 0.03], [0.5, 0.2], [1.5, 0.42], [2.2, 0.25], [2.2, 0.23], [2.2, 0.23]], "band's_warnings": ["neb_end_point"], "other_bands'_tops_eV": ["0.66", "0.66", "0.76", "0.76", "1.31 (unfinished)"], "moved_with_spin": false, "rise_in_the_cell's_pressure_from_start_to_top_GPa": -0.42}}, {"cell": 1, "solution_energy_eV": {"r²SCAN": -0.38, "PBEsol": -0.18, "RPBE": -0.09}, "barrier_eV": {"r²SCAN": 0.98, "PBEsol": 0.79, "RPBE": 0.68}, "top_over_the_element_eV": {"r²SCAN": 0.6, "PBEsol": 0.61, "RPBE": 0.59}, "end_over_start_eV": {"r²SCAN": 0.77, "PBEsol": 0.52, "RPBE": 0.51}, "log10_of_the_hop's_rate_per_s": {"100 °C": {"r²SCAN": -0.4, "PBEsol": 2.2, "RPBE": 3.8, "spread": 4.2}, "400 °C": {"r²SCAN": 5.8, "PBEsol": 7.2, "RPBE": 8.1, "spread": 2.3}}, "in_r²SCAN": {"start's_distance_from_the_void_Å": 1.1, "at_the_start": {"neighbours": {"N": {"count": 2, "shortest_Å": 1.95, "mean_Å": 2.0}, "Ru": {"count": 4, "shortest_Å": 2.59, "mean_Å": 2.72}, "W": {"count": 4, "shortest_Å": 3.03, "mean_Å": 3.19}}, "charge_e": 0.42, "volume_Å³": 12.5, "moment_μB": 0.0, "atoms_near": "N 0.83 -1.76 0.12; N -1.20 -0.79 -1.45; Ru -0.16 2.56 0.38; Ru 0.49 -0.49 -2.54; Ru -1.54 0.50 2.16; N 0.34 0.82 2.74; Ru -1.52 1.10 -2.30; W 1.85 1.64 1.76; W 2.70 -1.37 -0.29; N -2.95 0.33 0.74; N 2.91 0.18 1.01; W -3.01 -1.07 -0.82; N 1.86 2.73 0.09; Ru 1.03 2.13 -2.41; W -2.70 2.02 -0.32; N -0.05 -2.26 2.69; Ru 0.94 -3.02 -1.65"}, "host_atoms_displaced_over_1_Å_at_the_start": {"N": 1, "Ru": 1}, "rise_in_the_cell's_pressure_on_insertion_GPa": 1.28, "estimated_change_at_a_relaxed_volume_eV": {"solution_energy": -0.03, "barrier": -0.07}, "at_the_top": {"neighbours": {"N": {"count": 2, "shortest_Å": 2.01, "mean_Å": 2.06}, "Ru": {"count": 3, "shortest_Å": 2.4, "mean_Å": 2.56}, "W": {"count": 3, "shortest_Å": 2.64, "mean_Å": 2.84}}, "charge_e": 0.34, "volume_Å³": 12.6, "moment_μB": 0.0, "atoms_near": "N 0.14 1.60 1.20; N 1.36 -0.96 1.31; Ru -0.38 1.05 -2.12; Ru -0.95 -1.59 -1.84; W 0.40 0.29 2.60; Ru -1.83 1.54 1.18; W 1.23 -2.46 0.00; N -0.62 -2.92 0.26; N 2.78 1.21 0.05; W 1.72 2.24 -1.37; N 2.13 -1.87 -1.59; Ru 3.03 -0.06 -1.70; N -2.74 -1.88 -1.09; N -1.34 -0.27 3.27; W 3.38 -0.53 0.97; Ru -3.02 -0.03 -1.94"}, "moving_most_across_the_top": "N, 3.0 Å from the guest", "at_the_end": {"neighbours": {"N": {"count": 2, "shortest_Å": 1.96, "mean_Å": 2.04}, "Ru": {"count": 3, "shortest_Å": 2.39, "mean_Å": 2.54}, "W": {"count": 3, "shortest_Å": 2.61, "mean_Å": 2.82}}, "charge_e": 0.34, "volume_Å³": 12.3, "moment_μB": 0.0}, "jump_Å": 2.0, "neighbours_left_behind": 6, "other_atoms_that_moved_over_1_Å": [], "band": [[0.0, 0.0], [0.0, 0.07], [0.3, 0.32], [0.9, 0.7], [1.7, 0.64], [1.9], [2.0, 0.59]], "other_bands'_tops_eV": ["1.02", "1.02", "1.05", "1.82", "1.01 (unfinished)"], "moved_with_spin": false, "rise_in_the_cell's_pressure_from_start_to_top_GPa": 1.13}}, {"cell": 2, "solution_energy_eV": {"PBEsol": 0.73, "RPBE": 0.99}, "barrier_eV": {"r²SCAN": 1.58, "PBEsol": 1.85, "RPBE": 1.51}, "top_over_the_element_eV": {"r²SCAN": 2.4, "PBEsol": 2.58, "RPBE": 2.51}, "end_over_start_eV": {"r²SCAN": 1.45, "PBEsol": 1.7, "RPBE": 1.42}, "log10_of_the_hop's_rate_per_s": {"100 °C": {"r²SCAN": -8.4, "PBEsol": -12.1, "RPBE": -7.5, "spread": 4.6}, "400 °C": {"r²SCAN": 1.3, "PBEsol": -0.7, "RPBE": 1.8, "spread": 2.5}}, "in_r²SCAN": {"start's_distance_from_the_void_Å": 0.3, "at_the_start": {"neighbours": {"Ru": {"count": 8, "shortest_Å": 2.38, "mean_Å": 2.67}, "W": {"count": 2, "shortest_Å": 2.5, "mean_Å": 2.5}}, "charge_e": -0.12, "volume_Å³": 10.8, "moment_μB": 0.0, "atoms_near": "Ru -1.02 -0.91 1.95; Ru 1.70 0.58 1.66; Ru 1.74 -1.16 -1.26; W -0.62 0.07 -2.42; W -0.47 1.92 1.55; N -1.69 -1.36 -1.49; Ru 1.30 2.03 -1.10; Ru -2.63 0.03 -0.47; Ru -0.69 -2.58 -0.24; N 1.30 0.48 -2.37; N -2.17 1.81 0.47; Ru 1.45 -2.17 1.35; Ru -1.46 2.46 -1.38; N 3.01 -1.57 0.27"}, "host_atoms_displaced_over_1_Å_at_the_start": {"N": 1}, "rise_in_the_cell's_pressure_on_insertion_GPa": 0.8, "estimated_change_at_a_relaxed_volume_eV": {"solution_energy": -0.01, "barrier": -0.08}, "at_the_top": {"neighbours": {"N": {"count": 1, "shortest_Å": 1.93, "mean_Å": 1.93}, "Ru": {"count": 5, "shortest_Å": 2.37, "mean_Å": 2.67}, "W": {"count": 2, "shortest_Å": 2.46, "mean_Å": 2.58}}, "charge_e": 0.1, "volume_Å³": 11.7, "moment_μB": 0.0, "atoms_near": "N 0.15 -1.27 -1.45; Ru 0.38 -0.64 2.25; Ru -1.74 1.64 0.14; W 1.19 0.26 -2.13; Ru 0.74 -2.49 0.17; W 0.79 1.95 1.69; Ru 0.29 2.51 -1.30; Ru -1.82 -2.42 0.92; N -0.30 3.20 0.47; Ru 3.04 -1.17 -0.55; Ru 2.82 0.56 1.67; Ru -3.20 -0.31 1.10; W -1.70 -1.42 -2.59; N 3.04 0.45 -1.70; N -1.05 -2.00 2.71"}, "moving_most_across_the_top": "the guest", "at_the_end": {"neighbours": {"N": {"count": 1, "shortest_Å": 1.91, "mean_Å": 1.91}, "Ru": {"count": 5, "shortest_Å": 2.32, "mean_Å": 2.53}, "W": {"count": 3, "shortest_Å": 2.66, "mean_Å": 2.94}}, "charge_e": 0.16, "volume_Å³": 11.4, "moment_μB": 0.0}, "jump_Å": 2.12, "neighbours_left_behind": 5, "other_atoms_that_moved_over_1_Å": ["Ru 1.6", "N 1.4"], "band": [[0.0, 0.0], [0.2, 0.16], [0.2, 0.69], [0.2, 0.74], [0.3, 0.74], [0.4, 1.27], [0.6, 1.33], [0.6, 1.49], [0.8, 1.47], [1.4, 1.51], [2.1, 1.38]], "other_bands'_tops_eV": ["1.65 (unfinished)", "1.69 (unfinished)", "2.14 (unfinished)", "2.23 (unfinished)", "2.40 (unfinished)"], "moved_with_spin": false, "rise_in_the_cell's_pressure_from_start_to_top_GPa": 1.54}}, {"cell": 2, "solution_energy_eV": {"r²SCAN": 0.5, "PBEsol": 0.34, "RPBE": 0.49}, "barrier_eV": {"r²SCAN": 1.95, "PBEsol": 2.05, "RPBE": 1.97}, "top_over_the_element_eV": {"r²SCAN": 2.45, "PBEsol": 2.4, "RPBE": 2.46}, "end_over_start_eV": {"r²SCAN": 1.71, "PBEsol": 1.89, "RPBE": 1.69}, "log10_of_the_hop's_rate_per_s": {"100 °C": {"r²SCAN": -13.4, "PBEsol": -14.8, "RPBE": -13.7, "spread": 1.4}, "400 °C": {"r²SCAN": -1.4, "PBEsol": -2.2, "RPBE": -1.6, "spread": 0.8}}, "in_r²SCAN": {"start's_distance_from_the_void_Å": 0.7, "at_the_start": {"neighbours": {"N": {"count": 1, "shortest_Å": 2.08, "mean_Å": 2.08}, "Ru": {"count": 8, "shortest_Å": 2.52, "mean_Å": 2.77}, "W": {"count": 3, "shortest_Å": 2.57, "mean_Å": 2.76}}, "charge_e": 0.13, "volume_Å³": 10.6, "moment_μB": 0.0, "atoms_near": "N -1.55 -0.76 -1.16; Ru 1.51 -1.21 1.62; Ru 1.48 1.68 -1.20; W -1.33 1.49 -1.62; W -1.05 -0.35 2.35; Ru -0.09 -2.58 -0.41; Ru 1.48 1.69 1.35; N 0.44 0.60 -2.56; N 0.71 0.35 2.68; Ru -2.11 1.49 1.09; Ru 2.43 -1.23 -0.79; N -0.15 -2.33 1.62; Ru -2.86 -0.97 0.35; W -0.63 -1.09 -2.86; Ru -0.28 3.19 0.05"}, "host_atoms_displaced_over_1_Å_at_the_start": {"N": 1}, "rise_in_the_cell's_pressure_on_insertion_GPa": 1.89, "estimated_change_at_a_relaxed_volume_eV": {"solution_energy": -0.07, "barrier": -0.03}, "at_the_top": {"neighbours": {"N": {"count": 2, "shortest_Å": 1.97, "mean_Å": 1.97}, "Ru": {"count": 5, "shortest_Å": 2.4, "mean_Å": 2.73}, "W": {"count": 4, "shortest_Å": 2.68, "mean_Å": 2.85}}, "charge_e": 0.27, "volume_Å³": 10.8, "moment_μB": 0.0, "atoms_near": "N -1.92 0.15 0.43; N 0.17 1.73 -0.95; Ru -0.19 -2.07 1.21; Ru 2.46 -0.46 0.79; W -1.62 2.12 0.20; Ru 1.30 -2.06 -1.14; W 2.02 0.75 -1.61; Ru 1.38 2.28 0.53; W -0.64 -1.21 -2.37; Ru 1.19 -0.43 2.97; W -3.01 -1.26 -0.40; N -2.48 -0.44 -2.27; N -0.55 -1.49 3.07; N 3.16 -0.89 -1.13; Ru -0.60 1.97 -2.80; Ru -1.22 -3.19 -0.86"}, "moving_most_across_the_top": "N, 2.0 Å from the guest", "at_the_end": {"neighbours": {"N": {"count": 1, "shortest_Å": 1.94, "mean_Å": 1.94}, "Ru": {"count": 6, "shortest_Å": 2.52, "mean_Å": 2.72}, "W": {"count": 3, "shortest_Å": 2.54, "mean_Å": 2.71}}, "charge_e": 0.16, "volume_Å³": 11.3, "moment_μB": 0.0}, "jump_Å": 2.67, "neighbours_left_behind": 7, "other_atoms_that_moved_over_1_Å": ["W 1.7"], "band": [[0.0, 0.0], [0.1, 0.16], [0.3, 0.49], [0.7, 1.38], [1.2, 1.7], [1.7, 1.64], [1.8, 1.81], [2.0, 1.65], [2.3, 1.52], [2.6, 1.51], [2.7, 1.62]], "band's_warnings": ["neb_end_point"], "other_bands'_tops_eV": ["1.84", "1.86", "2.41 (unfinished)", "2.64 (unfinished)"], "moved_with_spin": false, "rise_in_the_cell's_pressure_from_start_to_top_GPa": 0.35}}, {"cell": 3, "doubts": ["Some of these results are doubtful; see the notes after them."], "solution_energy_eV": {"r²SCAN": 0.39, "PBEsol": 0.21, "RPBE": 0.54}, "barrier_eV": {"r²SCAN": 1.03, "PBEsol": 1.1, "RPBE": 0.99}, "top_over_the_element_eV": {"r²SCAN": 1.42, "PBEsol": 1.31, "RPBE": 1.53}, "end_over_start_eV": {"r²SCAN": 0.65, "PBEsol": 0.66, "RPBE": 0.59}, "log10_of_the_hop's_rate_per_s": {"100 °C": {"r²SCAN": -1.0, "PBEsol": -2.0, "RPBE": -0.4, "spread": 1.6}, "400 °C": {"r²SCAN": 5.5, "PBEsol": 4.9, "RPBE": 5.8, "spread": 0.9}}, "host_settled_by_eV": {"r²SCAN": 0.34}, "in_r²SCAN": {"start's_distance_from_the_void_Å": 0.5, "at_the_start": {"neighbours": {"N": {"count": 1, "shortest_Å": 2.1, "mean_Å": 2.1}, "Ru": {"count": 4, "shortest_Å": 2.52, "mean_Å": 2.74}, "W": {"count": 3, "shortest_Å": 2.62, "mean_Å": 2.7}}, "charge_e": 0.3, "volume_Å³": 11.8, "moment_μB": 0.0, "atoms_near": "N 1.86 -0.41 -0.89; Ru 0.14 -1.95 1.60; N -1.73 1.82 0.29; N 0.75 2.31 -0.88; W -1.83 0.53 1.80; W 2.43 1.25 0.12; W 1.20 -2.39 -0.68; Ru 0.63 0.74 2.61; Ru -2.48 0.40 -1.24; Ru 1.21 0.88 -2.43; N -2.29 -1.55 -0.91; N -0.85 0.36 -2.79; N -1.77 -1.45 1.97; N 1.66 2.20 1.68; N 0.95 -1.96 -2.59; W -1.07 3.07 -1.13; N 2.25 -2.22 1.37; Ru -1.21 -3.24 -0.81"}, "host_atoms_displaced_over_1_Å_at_the_start": {"N": 1}, "rise_in_the_cell's_pressure_on_insertion_GPa": 0.53, "estimated_change_at_a_relaxed_volume_eV": {"solution_energy": -0.02, "barrier": -0.06}, "at_the_top": {"neighbours": {"N": {"count": 3, "shortest_Å": 2.03, "mean_Å": 2.15}, "Ru": {"count": 6, "shortest_Å": 2.44, "mean_Å": 2.73}, "W": {"count": 3, "shortest_Å": 2.45, "mean_Å": 2.81}}, "charge_e": 0.37, "volume_Å³": 10.2, "moment_μB": 0.0, "atoms_near": "N -1.10 0.25 1.68; N 2.17 -0.13 -0.11; N 0.42 2.18 -0.33; Ru 0.07 -1.52 1.90; W 1.44 0.94 -1.74; Ru -2.44 -0.11 0.23; Ru 1.50 -1.90 -0.66; N -0.47 0.87 -2.65; W -1.37 2.10 -1.39; Ru -1.06 -2.66 -0.25; Ru -1.36 2.24 1.26; W 2.44 -0.52 1.84; Ru -0.28 -1.81 -2.65; N 1.55 -0.92 -2.68; N -3.01 1.04 -1.51"}, "moving_most_across_the_top": "the guest", "at_the_end": {"neighbours": {"N": {"count": 1, "shortest_Å": 2.08, "mean_Å": 2.08}, "Ru": {"count": 5, "shortest_Å": 2.33, "mean_Å": 2.5}, "W": {"count": 2, "shortest_Å": 2.54, "mean_Å": 2.63}}, "charge_e": 0.17, "volume_Å³": 10.9, "moment_μB": 0.0}, "jump_Å": 4.43, "neighbours_left_behind": 8, "other_atoms_that_moved_over_1_Å": [], "band": [[0.0, 0.0], [0.7, 0.22], [1.3, 0.44], [2.0, 0.78], [2.7, 0.92], [3.4, 1.04], [4.0], [4.4, 0.67]], "other_bands'_tops_eV": ["1.04", "2.47 (unfinished)", "2.66 (unfinished)"], "moved_with_spin": false, "rise_in_the_cell's_pressure_from_start_to_top_GPa": 1.01}, "notes_on_the_results": {"doubts": ["The host settled by 0.3 eV around this guest, so its cell is no longer quite the one that other guests met."]}}, {"cell": 3, "solution_energy_eV": {"r²SCAN": -0.4, "PBEsol": -0.66, "RPBE": -0.28}, "barrier_eV": {"r²SCAN": 1.8, "PBEsol": 2.0, "RPBE": 1.53}, "top_over_the_element_eV": {"r²SCAN": 1.4, "PBEsol": 1.35, "RPBE": 1.25}, "end_over_start_eV": {"r²SCAN": 1.42, "PBEsol": 1.53, "RPBE": 1.33}, "log10_of_the_hop's_rate_per_s": {"100 °C": {"r²SCAN": -11.4, "PBEsol": -14.2, "RPBE": -7.7, "spread": 6.5}, "400 °C": {"r²SCAN": -0.3, "PBEsol": -1.8, "RPBE": 1.7, "spread": 3.5}}, "host_settled_in_another_run_by_eV": {"r²SCAN": 0.2}, "in_r²SCAN": {"start's_distance_from_the_void_Å": 0.4, "at_the_start": {"neighbours": {"N": {"count": 1, "shortest_Å": 2.05, "mean_Å": 2.05}, "Ru": {"count": 7, "shortest_Å": 2.54, "mean_Å": 2.76}, "W": {"count": 3, "shortest_Å": 2.5, "mean_Å": 2.72}}, "charge_e": 0.04, "volume_Å³": 11.7, "moment_μB": 0.0, "atoms_near": "N -1.30 1.58 0.11; W 1.06 -2.10 0.86; Ru -0.29 1.96 -1.60; Ru 1.90 0.49 1.73; Ru 0.51 -0.63 -2.52; Ru 2.53 -0.16 -0.79; W -2.21 0.56 1.53; N -2.75 -0.84 0.19; Ru 1.77 2.30 -0.11; W -1.51 -2.37 -0.74; Ru 0.08 2.32 1.82; Ru -0.19 0.03 3.03; N -1.54 -1.18 -2.43; N -0.83 -2.78 1.15; N 2.22 -1.38 2.37"}, "host_atoms_displaced_over_1_Å_at_the_start": {"N": 3}, "rise_in_the_cell's_pressure_on_insertion_GPa": 0.56, "estimated_change_at_a_relaxed_volume_eV": {"solution_energy": -0.01, "barrier": -0.2}, "at_the_top": {"neighbours": {"N": {"count": 1, "shortest_Å": 1.8, "mean_Å": 1.8}, "Ru": {"count": 5, "shortest_Å": 2.29, "mean_Å": 2.48}, "W": {"count": 2, "shortest_Å": 2.55, "mean_Å": 2.92}}, "charge_e": 0.24, "volume_Å³": 11.1, "moment_μB": 0.0, "atoms_near": "N -1.57 0.31 -0.82; Ru 1.98 -0.74 0.89; Ru -0.19 0.58 -2.39; Ru -0.17 -0.92 2.33; Ru 2.06 1.16 -0.84; W -2.36 -0.66 0.68; Ru 1.11 1.76 1.59; N -0.38 2.97 1.01; N -2.12 1.23 2.17; W 1.16 -3.07 -0.36; Ru 0.41 -1.97 -2.62; Ru 2.67 -1.22 -1.63; N 1.67 1.23 -2.76; N -2.72 -2.09 -0.59; N -1.96 -1.96 2.17; W -2.59 1.51 -1.90"}, "moving_most_across_the_top": "the guest", "at_the_end": {"neighbours": {"N": {"count": 2, "shortest_Å": 1.91, "mean_Å": 1.91}, "Ru": {"count": 5, "shortest_Å": 2.46, "mean_Å": 2.56}, "W": {"count": 4, "shortest_Å": 2.65, "mean_Å": 3.01}}, "charge_e": 0.44, "volume_Å³": 9.8, "moment_μB": 0.0, "cell's_moment_μB": 0.7}, "jump_Å": 2.91, "neighbours_left_behind": 6, "other_atoms_that_moved_over_1_Å": ["Ru 1.2"], "band": [[0.0, 0.0], [0.1, 0.41], [0.1, 0.75], [0.2, 0.86], [1.3, 1.65], [2.2, 1.36], [2.9, 1.18]], "other_bands'_tops_eV": ["1.67", "1.71", "1.71", "1.71", "1.80 (unfinished)", "2.06 (unfinished)"], "moved_with_spin": false, "rise_in_the_cell's_pressure_from_start_to_top_GPa": 2.65}}], "run_times": ["a search for paths on the learned potential PET-MAD-S 1.6 (109 atoms): 2,880 s on 16 vCPUs (AMD EPYC).", "r²SCAN relaxations and elastic bands in our DFT code, for a guest in a void, 16 runs (109 atoms): 38 to 142 s each on one H200.", "searches for saddles and their ends with a learned potential, and not DFT, 9 runs (109 atoms): 39 to 195 s each on one shared H100.", "searches for lower electronic states, and single points in r²SCAN, PBEsol and RPBE, in our DFT code, 8 runs (108 to 109 atoms): 36 to 128 s each on one H200.", "a search for paths on the learned potential PET-MAD-S 1.6, 3 runs (109 atoms): 957 to 1,948 s each on 4 vCPUs (AMD EPYC, AMD EPYC 9755, Intel Xeon).", "r²SCAN relaxations and elastic bands in our DFT code, for a guest in a void, 3 runs (109 atoms): 33 to 92 s each on one H100.", "searches for lower electronic states, and single points in r²SCAN, PBEsol and RPBE, in our DFT code, 3 runs (108 to 109 atoms): 42 to 140 s each on one H100.", "r²SCAN relaxation of an element's crystal in our DFT code (1 atoms): 9 s on 8 vCPUs (AMD EPYC).", "PBEsol relaxation of an element's crystal in our DFT code (1 atoms): 7 s on 8 vCPUs (AMD EPYC).", "RPBE relaxation of an element's crystal in our DFT code (1 atoms): 8 s on 8 vCPUs (AMD EPYC)."]}